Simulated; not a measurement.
{"series": "CH3C(CH)N* → CH3CN* + CH*, on the clean faces of conductors", "what_changes": "the face", "about": "These values are gathered from the members' own records, and the series may have further members that aren't given here. A pair of members is compared in the methods that have both. The methods disagree on it if two put it in opposite orders, each by more than any stated margin, and it's otherwise too close to tell if one is within that margin. Signs are counted likewise. A percentage is null where the mean size is within the margin. Agreement between methods doesn't show that they're right.", "quantities": [{"quantity": "the reaction's energy, in eV", "methods_and_checks": ["Plane-wave PAW DFT. rev-vdW-DF2 made the structures and vibrations, from starts that learned potentials proposed, and r²SCAN+rVV10, optB88-vdW and RPBE are single points on those structures. optB88-vdW is close kin to rev-vdW-DF2, so their agreement shows little, and RPBE has no dispersion, so it binds large fragments too weakly. A star marks what is adsorbed. Each fragment is alone in its cell on a clean face, where a film that grows is crowded and rough. Energies are electronic, with no zero-point energy unless they say so. Against 9 binding energies of H, O and small molecules on Ru, Rh and Ir, derived from measurements, the mean absolute error was 0.33 eV (29% of the mean size) in rev-vdW-DF2, 0.49 (43%) in r²SCAN+rVV10, 0.33 (29%) in optB88-vdW and 0.29 (25%) in RPBE. In rev-vdW-DF2, all of them were too strong. RPBE's error is mostly that of NH₃ and two alkanes, which it binds too weakly or not at all. In rev-vdW-DF2, 7 differences between them of over 0.2 eV (0.61 on average) were 25% off, and 100% had the right sign. So rev-vdW-DF2 missed our pass mark (0.2 eV and 25%, with differences under 50% off and 85% right in sign). Trends between faces are barely tested. No measured case had a halogen, a precursor or a large ligand, or was on Mo or a compound."], "members": [{"member": "Mo(110)", "rev-vdW-DF2": -0.65, "r²SCAN+rVV10": -0.81, "optB88-vdW": -0.59, "RPBE": -0.64}, {"member": "Ni(111)", "rev-vdW-DF2": -0.11, "r²SCAN+rVV10": 0.01, "optB88-vdW": -0.08, "RPBE": -0.09}, {"member": "NiSi(010)", "rev-vdW-DF2": 0.09, "r²SCAN+rVV10": -0.02, "optB88-vdW": 0.05, "RPBE": -0.05}, {"member": "W(110)", "rev-vdW-DF2": -0.93, "r²SCAN+rVV10": -1.23, "optB88-vdW": -0.84, "RPBE": -0.96}], "agreement": {"margin": 0.05, "all methods but RPBE": {"on_each_member's_sign": {"agree": 2, "disagree": 0, "too_close_to_tell": 2}, "on_each_pair's_order": {"agree": 5, "disagree": 0, "too_close_to_tell": 1}}, "all methods": {"on_each_member's_sign": {"agree": 2, "disagree": 0, "too_close_to_tell": 2}, "on_each_pair's_order": {"agree": 5, "disagree": 0, "too_close_to_tell": 1}}, "r²SCAN+rVV10 against rev-vdW-DF2": {"on_each_member's_sign": {"agree": 2, "disagree": 0, "too_close_to_tell": 2}, "on_each_pair's_order": {"agree": 5, "disagree": 0, "too_close_to_tell": 1}, "mean_difference": -0.112, "mean_absolute_difference_as_percent_of_the_mean_size": 38.8, "mean_absolute_difference_in_changes_between_members_as_percent_of_their_mean_size": 36.4}, "optB88-vdW against rev-vdW-DF2": {"on_each_member's_sign": {"agree": 3, "disagree": 0, "too_close_to_tell": 1}, "on_each_pair's_order": {"agree": 6, "disagree": 0}, "mean_difference": 0.035, "mean_absolute_difference_as_percent_of_the_mean_size": 12.4, "mean_absolute_difference_in_changes_between_members_as_percent_of_their_mean_size": 11.7}, "RPBE against rev-vdW-DF2": {"on_each_member's_sign": {"agree": 3, "disagree": 0, "too_close_to_tell": 1}, "on_each_pair's_order": {"agree": 5, "disagree": 0, "too_close_to_tell": 1}, "mean_difference": -0.035, "mean_absolute_difference_as_percent_of_the_mean_size": 11.2, "mean_absolute_difference_in_changes_between_members_as_percent_of_their_mean_size": 14.4}}}, {"quantity": "the barrier, as the rise from the reactants to the highest of them, the top and the products, in eV", "methods_and_checks": ["Plane-wave PAW DFT. rev-vdW-DF2 made the structures and vibrations, from starts that learned potentials proposed, and r²SCAN+rVV10, optB88-vdW and RPBE are single points on those structures. optB88-vdW is close kin to rev-vdW-DF2, so their agreement shows little, and RPBE has no dispersion, so it binds large fragments too weakly. A star marks what is adsorbed. Each fragment is alone in its cell on a clean face, where a film that grows is crowded and rough. Energies are electronic, with no zero-point energy unless they say so. Against 15 barriers of small molecules on Ru, Rh, Ir and NiAl, derived from measurements (three are those of functionals that match molecular beams, one of them RPBE), the mean absolute error was 0.41 eV (46% of the mean size) in rev-vdW-DF2, 0.50 (55%) in r²SCAN+rVV10, 0.35 (39%) in optB88-vdW and 0.16 (18%) in RPBE. On average rev-vdW-DF2 put the 7 from the gas 0.56 eV (77%) too low, the 5 splittings on the surface 0.29 eV (31%) too low and the 3 recombinations 0.28 eV (22%) too high. In rev-vdW-DF2, 29 differences between them of over 0.2 eV (0.87 on average) were 58% off, and 86% had the right sign. So rev-vdW-DF2 missed our pass mark (0.2 eV and 25%, with differences under 50% off and 85% right in sign). RPBE met it. Trends between faces are barely tested. No measured case had a halogen, a precursor or a large ligand, or was on Mo or a silicide."], "members": [{"member": "Mo(110)", "rev-vdW-DF2": 0.61, "r²SCAN+rVV10": 0.57, "optB88-vdW": 0.69, "RPBE": 0.69}, {"member": "Ni(111)", "rev-vdW-DF2": 0.94, "r²SCAN+rVV10": 1.14, "optB88-vdW": 0.93, "RPBE": 0.94}, {"member": "NiSi(010)", "rev-vdW-DF2": 1.28, "r²SCAN+rVV10": 1.32, "optB88-vdW": 1.3, "RPBE": 1.28}, {"member": "W(110)", "rev-vdW-DF2": 0.64, "r²SCAN+rVV10": 0.55, "optB88-vdW": 0.73, "RPBE": 0.71}], "agreement": {"margin": 0.05, "all methods but RPBE": {"on_each_member's_sign": {"agree": 4, "disagree": 0}, "on_each_pair's_order": {"agree": 5, "disagree": 0, "too_close_to_tell": 1}}, "all methods": {"on_each_member's_sign": {"agree": 4, "disagree": 0}, "on_each_pair's_order": {"agree": 5, "disagree": 0, "too_close_to_tell": 1}}, "r²SCAN+rVV10 against rev-vdW-DF2": {"on_each_member's_sign": {"agree": 4, "disagree": 0}, "on_each_pair's_order": {"agree": 5, "disagree": 0, "too_close_to_tell": 1}, "mean_difference": 0.0275, "mean_absolute_difference_as_percent_of_the_mean_size": 10.7, "mean_absolute_difference_in_changes_between_members_as_percent_of_their_mean_size": 41.1}, "optB88-vdW against rev-vdW-DF2": {"on_each_member's_sign": {"agree": 4, "disagree": 0}, "on_each_pair's_order": {"agree": 5, "disagree": 0, "too_close_to_tell": 1}, "mean_difference": 0.045, "mean_absolute_difference_as_percent_of_the_mean_size": 5.8, "mean_absolute_difference_in_changes_between_members_as_percent_of_their_mean_size": 15.6}, "RPBE against rev-vdW-DF2": {"on_each_member's_sign": {"agree": 4, "disagree": 0}, "on_each_pair's_order": {"agree": 5, "disagree": 0, "too_close_to_tell": 1}, "mean_difference": 0.0375, "mean_absolute_difference_as_percent_of_the_mean_size": 4.3, "mean_absolute_difference_in_changes_between_members_as_percent_of_their_mean_size": 13.4}}}]}